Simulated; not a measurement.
{"formula": "Ac4CuO7", "space_group": "C2/m", "property": "relaxed structure and formation energy", "method": {"name": "r²SCAN+U (U = 3 eV on Cu)", "program": "dft", "known_error": "On oxides, oxysalts and halides of mono- and divalent Cu in our tests, each left out of the fit of its elements' energies, it missed measured formation enthalpies by 0.02 eV per atom on average."}, "notes": ["A learned potential took the relaxation's first steps, and DFT finished it. No distortion of lower symmetry was looked for, except any that an order of spins or orbitals brings, so the crystal may be unstable against one.", "The values with spin–orbit coupling rest on a further run, with no atom moved and the spins started along c. All the others leave it out.", "The hull is built from a list of measured and predicted phases of these elements, in the same method. Most of those were relaxed by a learned potential and then loosely by DFT, which in a few left the potential's cell as it was.", "The energies of the metals with a U, and of O₂, F₂ and Cl₂, each have a shift that is fitted to measured formation enthalpies.", "A label such as Ac1 counts that element's sites, in the structure's order.", "The formation energy is relative to Cu's fitted energy, fcc Ac and O₂'s fitted energy.", "Our list of phases has no other structure of this formula, so none was compared.", "Actinium has no stable isotope, so this crystal is radioactive.", "Its gap is called direct or indirect in the zone of the magnetic cell, which is twice as large as the crystal's primitive cell and folds its bands.", "In our tests on ten oxides and oxychlorides of divalent Cu, the gap in r²SCAN with a U missed measured ones by 0.4 eV on average, and was from 1.0 too narrow to 0.4 too wide.", "r²SCAN+U can choose the wrong magnetic order, or give one to a crystal that really has none."], "caution": "Some of these results are doubtful; see the notes after them.", "values": {"formation_energy_eV_per_atom": -3.226, "energy_above_hull_meV_per_atom": 5, "band_gap_eV": 1.53, "gap_is_direct": false, "least_direct_gap_eV": 1.64, "density_g_per_cm3": 8.93, "volume_Å3_per_atom": 16.79, "magnetic_order": "antiferromagnetic", "kind_of_order_is_decided_in_this_method": true, "net_moment_μB_per_formula_unit": 0.0, "formation_energy_with_spin_orbit_eV_per_atom": -3.222, "band_gap_with_spin_orbit_eV": 1.52, "dimensions_of_bonding": 3, "is_polar": false, "nearest_neighbours_Å": {"Cu–O": 1.92, "Ac–O": 2.36}, "neighbours": {"Cu": "4 O (2 at 1.92 and 2 at 2.09 Å) [CuO₄ square]", "Ac1": "7 O at 2.36 to 2.80 Å [1 more O at 3.40 Å]", "Ac2": "8 O at 2.49 to 2.95 Å [AcO₈ cube]", "O1": "2 Cu at 2.09 Å (180° apart) and 4 Ac (2 at 2.62 and 2 at 2.95 Å)", "O2": "1 Cu at 1.92 Å and 5 Ac (1 at 2.77, 2 at 2.80 and 2 at 2.87 Å)", "O3": "4 Ac (1 at 2.36, 2 at 2.49 and 1 at 2.57 Å)", "O4": "4 Ac (2 at 2.45, 1 at 2.52 and 1 at 2.64 Å)"}, "shortest_distances_of_other_pairs_Å": {"Cu–Ac": 3.35, "Ac–Ac": 3.63}, "lowest_mixture_of_other_formulas": [{"formula": "Ac2CuO4", "space_group": "I4/mmm", "share_of_atoms": 0.583, "formation_energy_eV_per_atom": -2.903, "structure_is_from": "our own calculations"}, {"formula": "Ac2O3", "space_group": "P-3m1", "share_of_atoms": 0.417, "formation_energy_eV_per_atom": -3.688, "structure_is_from": "the Materials Project"}], "energy_above_that_mixture_meV_per_atom": 5}, "structure": {"cell": {"a": 13.865, "b": 4.176, "c": 9.504, "beta": 132.93}, "sites": [["Cu", "2a", 0, 0, 0], ["Ac", "4i", 0.2573, 0, 0.8512], ["Ac", "4i", 0.4181, 0, 0.6207], ["O", "2b", 0, 0.5, 0], ["O", "4i", 0.0801, 0, 0.8969], ["O", "4i", 0.2057, 0, 0.5574], ["O", "4i", 0.3665, 0, 0.2974]], "relaxed_in": "r²SCAN+U (U = 3 eV on Cu)", "before_relaxation": {"source": "a calculated one from the Alexandria database", "space_group": "C2/m", "cell": {"a": 13.844, "b": 4.199, "c": 9.553, "beta": 132.75}, "sites": [["Cu", "2a", 0, 0, 0], ["Ac", "4i", 0.2568, 0, 0.8493], ["Ac", "4i", 0.4175, 0, 0.6192], ["O", "2b", 0, 0.5, 0], ["O", "4i", 0.081, 0, 0.8977], ["O", "4i", 0.2046, 0, 0.556], ["O", "4i", 0.3668, 0, 0.2987]]}}, "notes_on_the_results": {"notes": ["Through its 4 O, Cu shares edges with 8 Ac, and corners with 2 Cu (Cu–O–Cu 180°) and 2 Ac. Through its 7 O, Ac1 shares a face with 1 Ac, edges with 2 Cu and 9 Ac, and corners with 1 Cu and 3 Ac. Through its 8 O, Ac2 shares a face with 1 Ac, edges with 2 Cu and 10 Ac, and corners with 3 Ac.", "Occupations of the d shells' natural orbitals, out of 1 for each spin, with U = 3 eV on Cu: Cu, majority 1.00 × 2, 0.99, 0.98, 0.96 and minority 1.00 × 2, 0.99, 0.97, 0.50.", "The electrons with a U may settle in several states, and this is the lowest that a search found in this cell."]}, "run_times": {"relaxation_and_ground_state": ["The learned potential PET-MAD, first guess at the structure, which DFT may not use (12 atoms): 19 s on 4 vCPUs (Intel Xeon).", "r²SCAN+U single point, 7 runs (12 atoms): from 21 s (81 k-points, light settings) to 64 s (48 k-points, spin-polarised) on 4 vCPUs (Intel Xeon), summing to 5.7 min.", "r²SCAN+U single point, 14 runs (spin-polarised): from 8 s (12 atoms, 144 k-points, light settings) to 8.2 min (12 atoms, 432 k-points) on 16 vCPUs, summing to 16 min.", "r²SCAN+U search for the lowest filling of the orbitals, 3 runs (spin-polarised, light settings): from 22 s to 2.4 min (both of those: 12 atoms, 24 k-points) on 4 vCPUs (Intel Xeon), summing to 3.4 min.", "r²SCAN+U relaxation, 3 runs (spin-polarised): from 4.0 min (12 atoms, 192 k-points, 6 steps) to 6.7 min (12 atoms, 192 k-points, 11 steps) on 16 vCPUs (Intel Xeon), summing to 15 min.", "r²SCAN+U relaxation (12 atoms, 432 k-points, spin-polarised, 5 steps): 8.4 min on 32 vCPUs (Intel Xeon).", "r²SCAN+U relaxation, with its SCF unconverged (12 atoms, 432 k-points, spin-polarised): 5.8 min on 16 vCPUs (Intel Xeon).", "r²SCAN+U single point with band energies, 3 runs (24 atoms, spin-polarised): from 15 s (18 k-points, bands at 11 k-points) to 2.8 min (100 k-points, bands at 77 k-points) on 16 vCPUs, summing to 3.7 min.", "r²SCAN+U+SOC single point with band energies (24 atoms, 18 k-points, bands at 11 k-points): 6.6 min on 16 vCPUs (Intel Xeon).", "Together these used 18 vCPU-hours."]}}